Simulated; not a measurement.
{"formula": "GeO2", "space_group": "P4_2/mnm", "property": "point defect", "of": {"defect": "Al on Ge's site"}, "method": {"name": "DD-RSH-CAM supercell at one k-point, with the atoms held where r²SCAN left them after a search in PBEsol, and corrected for its size", "program": "VASP 6.6.1, with our DFT code for the band gap and the permittivities, and pydefect 0.10.1 for the correction", "known_error": "Four deep acceptors' levels were 0.4 to 1.2 eV deeper than measured."}, "notes": ["Charges from +1 to −1 were calculated, in a supercell of 96 atoms whose images lie 10.5 Å apart. There, at one mean-value k-point, away from Γ, VASP relaxed six defect structures with PBEsol, and then, with r²SCAN, the best at each charge that the defect held. A relaxation stops, often at its first step in the second functional, once it is predicted to gain under 4 meV more in the first or 8 meV in the second, and that gain is counted. One that runs out of steps may have up to 50 meV left. The size correction (after Kumagai and Oba) uses a static permittivity of 10.4 to 14.1 by axis.", "Only the nearest neighbours are listed, so longer bonds may be left out.", "In our tests on nine oxides of Zn, Cd or main-group metals, DD-RSH-CAM's gap was always wider than the measured one, by 0.7 eV on average. So this gap may be too wide, and levels may lie nearer one edge or both than is given.", "The remaining notes are on the crystal's structure and ground state.", "The gap in r²SCAN is typically 20 to 30% too narrow, by our tests."], "caution": "Some of these results are doubtful; see the notes after them.", "values": {"host_band_gap_eV": 5.13, "stable_charges": [0, -1], "further_charges_may_be_stable": true, "transition_levels": [{"charges": "0/-1", "above_valence_band_eV": 1.49, "below_conduction_band_eV": 3.64}]}, "structure": {"cell": {"a": 4.411, "c": 2.87}, "sites": [["Ge", "2a", 0, 0, 0], ["O", "4f", 0.306, 0.306, 0]], "relaxed_in": "r²SCAN", "starting_structure": "a calculated one from the Materials Project"}, "ground_state": {"method": "r²SCAN", "program": "our DFT code", "energy_above_hull_meV_per_atom": 0, "magnetic_order": "none"}, "notes_on_the_results": {"notes": ["VASP then ran DD-RSH-CAM on three of the defect's structures and on the perfect cell, with the atoms held. Those are the states that were stable in r²SCAN or might become so, and the hybrid hasn't tested any other charge. The valence-band top is the perfect cell's highest level, moved by r²SCAN's step from its k-point to the true top, and the gap of 5.1 eV is DD-RSH-CAM's by our DFT code. DD-RSH-CAM's share of exact exchange falls from 100% at short range to 25% at long range, which is the inverse of the crystal's electronic permittivity, and is half way between at 0.3 Å.", "As the Fermi level rises through the gap, the defect's charge goes from 0 to −1. (0/−1) lies 1.49 eV above the valence-band top and 3.64 eV below the conduction-band bottom. No positive state was found to be stable in the gap (but no starting structure put a second hole into the first one's distortion).", "Counting from the valence-band top, the study from r²SCAN's energies, in HSE06's gap of 3.7 eV, has (0/−1) at 0.71 eV. That puts (0/−1) 3.03 eV below HSE06's conduction-band bottom. That study's energy at a charge of 0 isn't plain r²SCAN's, whose self-interaction tends to spread a carrier. The trapped hole's energy is taken from its orbital, as calculated in the same structure without that carrier.", "At a charge of −1, it has 6 O at 1.87 to 1.90 Å, where Ge had 6 O at 1.88 to 1.91 Å. At a charge of 0, with one unpaired electron and 80% of the atoms' spin on one O, it has 6 O at 1.83 to 1.95 Å, where Ge had 6 O at 1.88 to 1.91 Å.", "At a charge of 0, DD-RSH-CAM leaves a force of 1.2 eV/Å, net of any in the perfect cell, on an atom, so that state might gain up to some tenths of an eV by relaxing. With self-interaction taken out, the study in r²SCAN traps a hole 0.71 eV from the valence-band top, at a charge of 0. Methods can differ by half an eV or more on such a carrier, even on one structure.", "The remaining notes are on the crystal's structure and ground state.", "The crystal's relaxation began in space group Pnnm with 6 atoms in the primitive cell, and ended within 0.03 Å of the higher symmetry of space group P4_2/mnm."]}, "run_times": {"this_property": ["Our DFT code, r²SCAN DFPT permittivity and Born charges with their ground state (6 atoms, 250 k-points, further k-points of its own for the field's response): 10 s on 4 vCPUs (AMD EPYC).", "Our DFT code, RPA@r²SCAN dielectric matrix at one q-point with its ground state (6 atoms, 8 k-points, 501 empty bands, 150 eV screening cutoff): 4 s on 4 vCPUs (AMD EPYC).", "Our DFT code, DD-RSH-CAM single point (6 atoms, 200 k-points): 9 s on 16 vCPUs (AMD EPYC).", "Our DFT code, r²SCAN single point (6 atoms, 160 k-points): 4 s on 4 vCPUs (AMD EPYC).", "Our DFT code, HSE06 single point (6 atoms, 200 k-points): 8 s on 16 vCPUs (AMD EPYC).", "Our DFT code, r²SCAN single point with band energies (6 atoms, 490 k-points, bands at 4 k-points): 6 s on 4 vCPUs (AMD EPYC).", "Our DFT code, r²SCAN DFPT Γ-point phonons, permittivity and Born charges with their ground state (6 atoms, 250 k-points, further k-points of its own for the field's response): 23 s on 4 vCPUs (AMD EPYC).", "pydefect, finite-size charge corrections, 13 runs: 2 to 4 s each on 4 vCPUs (AMD EPYC), summing to 38 s.", "Its runs, timed or not, include those on the perfect crystal, and the semilocal search for the defect's structures."]}}